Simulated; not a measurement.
{"formula": "NdMn2Si2", "space_group": "I4/mmm", "property": "optical response and colour of a metal", "method": {"name": "r²SCAN", "program": "our DFT code", "known_error": "In our tests on 21 metals, its reflectance near 633 nm missed the measured one by 4 percentage points in the median, but by 19 to 28 in copper, TiN and AuAl₂, and in an earlier test by 38 in VN."}, "notes": ["The spectrum is that of independent particles, without local fields or spin–orbit coupling. The free electrons' damping isn't calculated, but taken as 0.1 eV. The transitions between bands are smeared by 0.1 eV, and their lifetimes, which would smooth peaks and dips, are left out.", "A reflectance is a flat surface's at normal incidence, and the colour is that of its mirror reflection in daylight. They and ε are means over polarisations. The film is free-standing and has that mean ε, and the sunlight is AM1.5G. The sphere is far smaller than the wavelength, and a value for a range is a mean over photon energy. The dip is the lowest clear local minimum from 390 to 750 nm, and its place is only rough.", "These are the figures of the magnetic order that is given, and can change much with that order. The plasma energy and colour can be far off if the moments are false. The 4f electrons of Nd are held in the core, so every transition from or to them is missing.", "The lowest plasmon is taken as the first energy at which ε₁ rises through zero with an ε₂ under 2, or under 5 if that zero is sharp. The strongest peak of energy loss can lie far higher. Over 8 eV ε₁ often grazes zero, so the plasmon can be many eV wide, and another zero could have counted. Its energy hasn't been tested against measurement.", "The remaining notes are on the crystal's structure and ground state.", "Nd is calculated as trivalent, with its 4f electrons held in the core, so their moment and levels are left out. Its PAW file is pslibrary's, regenerated with an added f projector that was set by agreement with VASP.", "r²SCAN can give a metal moments that are too large, or that the real one lacks, and can choose the wrong order.", "r²SCAN's large moments on Mn made several metals' volumes over 5% too large in our tests."], "values": {"unscreened_plasma_energy_of_free_electrons_eV": 2.44, "least_unscreened_plasma_energy_over_polarisations_eV": 2.21, "polarisation_of_plasmon_and_onset": "along c", "lowest_plasmon_eV": 15.48, "interband_onset_eV": null, "reflectance_percent": {"450 nm": 47, "550 nm": 51, "633 nm": 45, "650 nm": 45}, "permittivity_at_633_nm": {"ε1": 13, "ε2": 16}, "dip_in_reflectance": {"wavelength_nm": 410, "reflectance_percent": 43}, "interband_ε2": {"0.5 eV": 19, "0.75 eV": 23, "1 eV": 19, "1.25 eV": 20, "1.5 eV": 18, "2 eV": 17, "3 eV": 13, "5 eV": 11}, "colour_CIELAB": {"L*": 76, "a*": -5, "b*": 3, "C*": 6}, "sunlight_absorbed_by_an_opaque_piece_percent": 52, "daylight_through_a_10_nm_film_percent": 21, "width_of_hyperbolic_range_eV": 0.0, "absorption_of_a_small_sphere_in_water_um2_per_um3": {"400 to 700 nm": 12, "700 to 1350 nm": 4.6}, "mean_interband_ε2_from_800_to_2500_nm": 21}, "structure": {"cell": {"a": 4.123, "c": 10.457}, "sites": [["Nd", "2a", 0, 0, 0], ["Mn", "4d", 0, 0.5, 0.25], ["Si", "4e", 0, 0, 0.3826]], "relaxed_in": "r²SCAN", "starting_structure": "a measured one from the Crystallography Open Database"}, "ground_state": {"method": "r²SCAN", "program": "our DFT code", "energy_above_hull_meV_per_atom": 0, "magnetic_order_without_4f_moments": "antiferromagnetic"}, "notes_on_the_results": {"notes": ["The free electrons' plasma energy is 2.44 eV (2.2 across c and 2.9 along c). The plasmon is given for light polarised along c, where the crystal conducts best. That polarisation's ε₁ first rises through zero at 0.44 eV, but with an ε₂ of 22 that is too damped to count as a plasmon. The lowest zero that is sharp, or has little loss, is the plasmon at 15.48 eV.", "Up to 8 eV, the mean ε₂ of the transitions between bands has local peaks of 26 at 0.7 eV and 22 at 2.2 eV. For light polarised along c, the ε₂ of the transitions between bands is already over 1 at 0.3 eV, the lowest energy that is looked at, so no onset is given. A clear window, in which it stays under 1 just above the plasmon, is looked for only where the plasmon lies under 5 eV.", "At 633 nm, depending on the polarisation, it reflects 43% across c and 50% along c, a contrast of 7 points.", "The absorption of a small sphere of it in water has no strong, clear peak between 0.5 and 5 eV, but rises to 43 μm² per μm³ by 5 eV. The sphere's plasmon needs ε₁ near −3.5 and a small ε₂.", "From 3.17 eV to 4.38 eV, ε₁ is negative for one polarisation and positive for another, and that is the widest of several such stretches. But to count as hyperbolic it has to be larger in size than ε₂ in both, and no such range is 0.05 eV wide. Within that stretch it comes nearest at 3.99 eV, where ε is 2.8 + 11i across c and −3.5 + 12i along c."]}, "run_times": {"this_property": ["Our DFT code, r²SCAN single point with independent-particle optics (5 atoms, 1,568 k-points, 42 empty bands, spin-polarised): 8.7 min on 4 vCPUs (AMD EPYC)."]}}